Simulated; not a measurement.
{"formula": "Li2Al2Si3O10·2H2O", "space_group": "Fdd2", "property": "lattice thermal conductivity", "of": {"temperature_K": 300}, "method": {"name": "the phonons' Boltzmann equation with three-phonon, four-phonon and isotope scattering, and wave-like tunnelling between branches, on forces from r²SCAN", "program": "The DFT code, phono3py 4.13 and FourPhonon 1.3, with our own scripts for the force constants", "known_error": "In our tests near 300 K, some in PBEsol, crystals that were too anharmonic for this method or had imaginary modes came out at 0.3 to 4 times the measured value."}, "notes": ["The crystal is taken as perfectly ordered, and any mixing of its elements on one kind of site, as in a solid solution, would usually lower the conductivity, and greatly if their masses differ widely.", "An element's sites are numbered in the order in which the structure lists them.", "Wavevectors q are in the reciprocal axes of the conventional cell.", "The remaining notes are on the crystal's structure and ground state.", "The gap in r²SCAN is typically 20 to 30% too narrow, by our tests."], "caution": "Some of these results are doubtful; see the notes after them.", "values": {"conductivity_W_per_m_K": null}, "structure": {"cell": {"a": 17.453, "b": 18.71, "c": 6.459}, "sites": [["Li", "16b", 0.0294, 0.2051, 0], ["Al", "16b", 0.0362, 0.4074, 0.266], ["H", "16b", 0.0311, 0.3473, 0.8466], ["H", "16b", 0.0908, 0.3043, 0.7181], ["Si", "8a", 0, 0, 0.3795], ["Si", "16b", 0.1035, 0.0334, 0.0099], ["O", "16b", 0.0083, 0.428, 0.0146], ["O", "16b", 0.0387, 0.3028, 0.7694], ["O", "16b", 0.0428, 0.0929, 0.9316], ["O", "16b", 0.0628, 0.3182, 0.2852], ["O", "16b", 0.0771, 0.0054, 0.2387], ["O", "16b", 0.1082, 0.4663, 0.3507]], "relaxed_in": "r²SCAN", "starting_structure": "a calculated one from the Open Quantum Materials Database"}, "ground_state": {"method": "r²SCAN", "program": "dft", "energy_above_hull_meV_per_atom": 16, "magnetic_order": "none"}, "notes_on_the_results": {"notes": ["The conductivity isn't settled, since the calculation gives its phonons a mean width of 23.8% of their frequencies, counting none as over 100%, which is too wide for the method, whose limit is 8%. That width may be the method's error, since the crystal has stiff bonds, with phonons up to 3733 cm⁻¹, and where such bonds swing, as in a molecular ion, this method can overstate four-phonon scattering. Without four-phonon scattering, whose calculated rates are unsure once they are so high, the mean width would be 5.9%. The fitted force constants give no imaginary phonon.", "The solution itself came to 1.54 W/(m K), as a mean over directions. That and the figures below may be far off, and count as no values. In our tests, crystals that were too anharmonic mostly came out at 0.4 to 0.9 times their measured conductivities, but CuI at 4 times. The force constants were fitted to the forces in 70 randomly displaced supercells, with Born charges found by perturbation theory with r²SCAN.", "By direction, the solution came to 1.67 W/(m K) along a, 1.48 along b and 1.48 along c.", "The heat capacity is 2.17 MJ/(m³ K). In displacements as large as classical thermal motion's, the cubic forces are 15% of the harmonic ones. The strongest bonds set that figure, which says little of a loosely held atom. Over all the modes, most of which carry little heat, the phonons' widths are on average 23.8% of their frequencies, and would be 5.9% without four-phonon scattering. Four-phonon collisions make 48% of the scattering of those that carry the heat.", "Half of the heat is carried by phonons below 53 cm⁻¹, and nine tenths below 272, in a spectrum that reaches 3733 and whose widest gap runs from 1631 to 3474. Half is carried by free paths of over 2.5 nm, in modes that hold 0.44% of the heat capacity. Half is carried by phonons that are faster than 3.0 km/s, and half by those that live longer than 0.91 ps. These medians follow whichever modes still carry the heat, so more scattering can raise them.", "By frequency, in steps of 50 cm⁻¹ from zero, the shares of the heat are 46, 29, 5, 5, 3, 5, 2 and 2%, with 5% above 400. By branch, counted from the lowest at each wavevector, the first 6 carry 17, 29, 22, 2, 2 and 2%, and the other 132 together 26%.", "These are the 8 modes with the largest shares of the heat on this mesh of 180 wavevectors, each with its number of equivalent wavevectors, its frequency, speed and lifetime, and their joint share: branch 2 at q = (0, 1/3, 0), ×2, 30 cm⁻¹, 4.9 km/s, 11 ps, 11.6%; branch 3 at q = (1/3, 0, 0), ×2, 31 cm⁻¹, 4.7 km/s, 7.2 ps, 8.1%; branch 3 at q = (0, 1/3, 0), ×2, 35 cm⁻¹, 5.5 km/s, 3.4 ps, 4.8%; branch 3 at q = (1/3, 1/3, 0), ×4, 58 cm⁻¹, 5.9 km/s, 1.4 ps, 4.5%; branch 2 at q = (1/3, 1/3, 0), ×4, 27 cm⁻¹, 3.1 km/s, 2.5 ps, 2.1%; branch 1 at q = (1/3, 2/3, 1/5), ×8, 52 cm⁻¹, 3.3 km/s, 0.95 ps, 1.8%; branch 2 at q = (0, 1/3, 1/5), ×4, 41 cm⁻¹, 3.7 km/s, 0.99 ps, 1.8%; branch 2 at q = (1/3, 1/3, 1/5), ×8, 53 cm⁻¹, 3.8 km/s, 0.56 ps, 1.8%. The modes nearest Γ also stand for the longer waves that the mesh misses, so their shares, and those of the lowest frequencies, depend on the mesh. The four-phonon rates are sampled at random, so the lifetime and share of a mode that is scattered mostly that way can be far off.", "It would be 18% higher without four-phonon scattering, the same with one isotope of each element, and 1% higher by relaxation times. Tunnelling between modes gives 85% of it, or 1.3 W/(m K), which is left out of the shares of the heat above. In grains of 100 nm, whose walls scatter every phonon, it is 1.52 W/(m K), or 99% as much. That includes 1.3 W/(m K) of tunnelling, which was calculated again with the walls' scattering added to the modes' widths. Of the heat in those grains, tunnelling aside, half is carried below 57 cm⁻¹ and nine tenths below 286, and the lowest three branches carry 65%. With tunnelling, the conductivity within such a grain is 1.65 W/(m K) along a, 1.43 along b and 1.48 along c. Tunnelling isn't calculated again for the mean values without four-phonon scattering and with one isotope of each element, but is held at 1.3 W/(m K).", "By the fitted force constants, the lowest optical mode at Γ is 67 cm⁻¹, with 80% of its kinetic energy on O (29% on O5 and 19% on O4) and 10% on Si; and the lowest mode of the waves that double the cell, at q = (1/2, 1/2, 1/2), is 49 cm⁻¹, with 69% of its kinetic energy on O (21% on O5 and 19% on O1) and 18% on Si. A mode can be low because its atoms are heavy, so these shares needn't show which atom is held most loosely.", "At 300 K its phonons are strongly damped. Heat then also shifts their frequencies, which is left out, and can change the value by a third or more. The widths and the four-phonon share may be too high, and the conductivity too low, since the crystal has stiff bonds, with phonons up to 3733 cm⁻¹, and where such bonds swing, as in a molecular ion, this method can overstate four-phonon scattering. Hydrogen's zero-point motion is large, and its effect on the force constants is left out. In our test, r²SCAN gave LiH 1.5 times its measured conductivity, and NaH 3 times a pressed pellet's.", "A separate calculation of its harmonic spectrum, by frozen waves, found no imaginary mode at its own wavevectors."]}, "run_times": {"this_property": ["Drawing of randomly displaced supercells: 8 s on 4 vCPUs (Intel Xeon).", "r²SCAN single point, 72 runs: from 6 s (138 atoms, 2 k-points) to 51 s (230 atoms, 4 k-points) on 16 vCPUs, summing to 18 min.", "r²SCAN single point, 2 runs (138 atoms, 1 k-point): 17 to 18 s each on 4 vCPUs (Intel Xeon).", "r²SCAN DFPT permittivity and Born charges with their ground state (46 atoms, 24 k-points, further k-points of its own for the field's response): 24 s on 16 vCPUs (Intel Xeon).", "phono3py and FourPhonon, phonon Boltzmann transport with three-phonon scattering and randomly sampled four-phonon processes, after a fit of force constants to given forces (46 atoms, 180 three-phonon q-points): 39 min on 16 vCPUs (AMD EPYC).", "Together these used 15 vCPU-hours."]}}